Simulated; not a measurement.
{"formula": "C10H8N12O2Zn2", "space_group": "C2/c", "property": "electric field gradients and quadrupole couplings", "method": {"name": "r²SCAN+rVV10", "program": "dft", "known_error": "In our tests on 74 crystals, 83 quadrupole couplings of various elements lay typically 10% from the measured ones, and within 25% four times in five, though small ones can be far off."}, "notes": ["The gradients are for atoms at rest. Vzz is the tensor's principal value of largest size. A coupling is the size of eQVzz/h, for the isotope's tabulated quadrupole moment Q (Stone, IAEA, INDC(NDS)-0833, 2021). A site's number counts its element's sites in the structure's order.", "Our tests had no ²H, and no ¹⁴N in a molecule. Where water or a CH₃, NH₃ or NH₄ group turns, a measured coupling is an average, and can be far smaller.", "The remaining notes are on the crystal's structure and ground state.", "The gap in r²SCAN+rVV10 is typically 20 to 30% too narrow, by our tests."], "caution": "Some of these results are doubtful; see the notes after them.", "values": {"sites": {"Zn": {"Vzz_1e21_V_per_m2": 4.77, "asymmetry": 0.54, "isotope": "67Zn", "quadrupole_coupling_size_MHz": 14.1, "highest_NQR_line_MHz": 4.01}, "C1": {"Vzz_1e21_V_per_m2": 3.4, "asymmetry": 0.03}, "C2": {"Vzz_1e21_V_per_m2": 2.4, "asymmetry": 0.38}, "C3": {"Vzz_1e21_V_per_m2": 3.12, "asymmetry": 0.17}, "C4": {"Vzz_1e21_V_per_m2": 2.46, "asymmetry": 0.75}, "C5": {"Vzz_1e21_V_per_m2": 1.6, "asymmetry": 0.2}, "O": {"Vzz_1e21_V_per_m2": 13.5, "asymmetry": 0.87, "isotope": "17O", "quadrupole_coupling_size_MHz": 8.38, "highest_NQR_line_MHz": 2.26}, "N1": {"Vzz_1e21_V_per_m2": 7.61, "asymmetry": 0.51, "Vzz_axis": "at 46° to its shortest bond (to C)", "isotope": "14N", "quadrupole_coupling_size_MHz": 3.76, "highest_NQR_line_MHz": 3.3}, "N2": {"Vzz_1e21_V_per_m2": -8.41, "asymmetry": 0.7, "Vzz_axis": "at 48° to its shortest bond (to N)", "isotope": "14N", "quadrupole_coupling_size_MHz": 4.16, "highest_NQR_line_MHz": 3.84}, "N3": {"Vzz_1e21_V_per_m2": -9.28, "asymmetry": 0.52, "Vzz_axis": "at 49° to its shortest bond (to N)", "isotope": "14N", "quadrupole_coupling_size_MHz": 4.58, "highest_NQR_line_MHz": 4.04}, "N4": {"Vzz_1e21_V_per_m2": 6.74, "asymmetry": 0.06, "Vzz_axis": "at 49° to its shortest bond (to C)", "isotope": "14N", "quadrupole_coupling_size_MHz": 3.33, "highest_NQR_line_MHz": 2.55}, "N5": {"Vzz_1e21_V_per_m2": 6.72, "asymmetry": 0.04, "Vzz_axis": "at 49° to its shortest bond (to C)", "isotope": "14N", "quadrupole_coupling_size_MHz": 3.32, "highest_NQR_line_MHz": 2.53}, "N6": {"Vzz_1e21_V_per_m2": -8.96, "asymmetry": 0.37, "Vzz_axis": "at 80° to the line to its nearest atom, an H", "isotope": "14N", "quadrupole_coupling_size_MHz": 4.43, "highest_NQR_line_MHz": 3.72}, "H1": {"Vzz_1e21_V_per_m2": 2.81, "asymmetry": 0.05, "isotope": "2H", "quadrupole_coupling_size_MHz": 0.194, "highest_NQR_line_MHz": 0.148}, "H2": {"Vzz_1e21_V_per_m2": 2.88, "asymmetry": 0.04, "isotope": "2H", "quadrupole_coupling_size_MHz": 0.199, "highest_NQR_line_MHz": 0.151}, "H3": {"Vzz_1e21_V_per_m2": 3.24, "asymmetry": 0.2, "isotope": "2H", "quadrupole_coupling_size_MHz": 0.224, "highest_NQR_line_MHz": 0.179}, "H4": {"Vzz_1e21_V_per_m2": 3.36, "asymmetry": 0.19, "isotope": "2H", "quadrupole_coupling_size_MHz": 0.232, "highest_NQR_line_MHz": 0.185}}}, "structure": {"cell": {"a": 11.778, "b": 12.369, "c": 10.364, "beta": 115.52}, "sites": [["Zn", "8f", 0.1615, 0.1234, 0.3794], ["C", "8f", 0.0352, 0.3639, 0.8243], ["C", "8f", 0.0378, 0.4414, 0.3246], ["C", "8f", 0.0719, 0.4604, 0.8982], ["C", "8f", 0.0836, 0.3383, 0.3944], ["C", "8f", 0.1555, 0.0334, 0.645], ["O", "8f", 0.1625, 0.3287, 0.5269], ["N", "8f", 0.0462, 0.2483, 0.3187], ["N", "8f", 0.1361, 0.0876, 0.986], ["N", "8f", 0.1402, 0.1378, 0.0956], ["N", "8f", 0.1446, 0.0206, 0.5117], ["N", "8f", 0.1515, 0.0646, 0.1984], ["N", "8f", 0.1736, 0.1281, 0.7144], ["H", "8f", 0.0618, 0.2882, 0.8828], ["H", "8f", 0.127, 0.4609, 0.0131], ["H", "8f", 0.1595, 0.1305, 0.8046], ["H", "8f", 0.1588, 0.1971, 0.6562]], "relaxed_in": "r²SCAN+rVV10", "starting_structure": "a measured one from the Crystallography Open Database"}, "ground_state": {"method": "r²SCAN+rVV10", "program": "dft", "energy_above_hull_meV_per_atom": 204, "magnetic_order": "none"}, "notes_on_the_results": {"notes": ["By Löwdin's projections, N2's p orbital along the axis of Vzz holds 1.47 electrons, and the two across it 1.07 each on average; N3's p orbital along the axis of Vzz holds 1.49 electrons, and the two across it 1.05 each on average; N6's p orbital along the axis of Vzz holds 1.71 electrons, and the two across it 1.28 each on average. These counts move charge from anions to cations, so they compare only between sites with like neighbours, and to about 0.03 electron. In our tests such counts followed large changes of a gradient, but not always those of about 10%.", "Where the asymmetry is near 1, Vzz's sign and axis say little.", "The remaining notes are on the crystal's structure and ground state.", "Its volume ends 5% smaller than in the measured structure from which it began."]}, "run_times": {"this_property": ["r²SCAN+rVV10 single point with electric field gradients (68 atoms, 64 k-points): 28 s on 16 vCPUs (AMD EPYC).", "r²SCAN+rVV10 single point (68 atoms, 64 k-points): 46 s on 16 vCPUs (AMD EPYC).", "Together these used 20 vCPU-minutes."]}}